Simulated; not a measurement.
{"formula": "Y2MoO6", "space_group": "P4_2/mnm", "property": "dielectric response", "method": {"name": "r²SCAN perturbation theory, at 0 K", "program": "dft", "known_error": "In our tests against measurements, in r²SCAN, electronic permittivities under 5, in transition metals' compounds, were typically 10% off (4 crystals), and static ones from 20 to 40 were 16% off (20, mostly measured at room temperature)."}, "notes": ["The indices and the reflectance, at normal incidence, hold well below the gap and above the vibrations, and the polarisability is by Clausius and Mossotti's relation. A single permittivity is a mean over directions, and the single index and the reflectance follow from the mean electronic permittivity. The principal indices are listed lowest first, and the birefringence is their spread.", "Tensors have x along a and y in the plane of a and b, and a Born tensor is that of the atom at its site's listed position, with a row for each direction of the field. An element's sites are numbered in the structure's order.", "The listed frequencies are harmonic, at Γ and transverse, with each degenerate set given once. Stability away from Γ wasn't calculated.", "The remaining notes are on the crystal's structure and ground state.", "The gap in r²SCAN is typically 20 to 30% too narrow, by our tests."], "caution": "The crystal's structure or ground state is in some doubt; see the notes after the results.", "values": {"static_permittivity": 33.2, "electronic_permittivity": 4.9, "ionic_permittivity": 28.3, "refractive_index": 2.21, "principal_refractive_indices": [2.187, 2.187, 2.265], "birefringence": 0.078, "reflectance_below_the_gap": 0.143, "electronic_polarisability_Å3_per_formula_unit": 16.4, "static_permittivity_tensor": [[34.5, 0, 0], [0, 34.5, 0], [0, 0, 30.7]], "electronic_permittivity_tensor": [[4.78, 0, 0], [0, 4.78, 0], [0, 0, 5.13]], "born_charges_e": [{"site": "Y", "mean": 4.46, "tensor": [[4.31, 0.44, 0], [0.44, 4.31, 0], [0, 0, 4.77]]}, {"site": "Mo", "mean": 7.82, "tensor": [[7.47, 0.6, 0], [0.6, 7.47, 0], [0, 0, 8.52]]}, {"site": "O1", "mean": -2.81, "tensor": [[-3.19, -1.94, 0], [-1.94, -3.19, 0], [0, 0, -2.05]]}, {"site": "O2", "mean": -2.78, "tensor": [[-2.43, -1.17, -0.84], [-1.17, -2.43, -0.84], [-0.73, -0.73, -3.49]]}], "infrared_active_frequencies_cm-1": [77, 130, 219, 239, 293, 325, 348, 395, 441, 468, 484, 646], "permittivity_that_each_adds": [1.8, 9.04, 2.97, 6.09, 1.38, 1.14, 2.18, 0.83, 0.14, 0.64, 1.99, 0.12], "other_optical_frequencies_cm-1": [67, 101, 115, 149, 178, 198, 231, 232, 241, 256, 267, 366, 367, 388, 405, 428, 483, 524, 535, 539, 566, 605, 738, 797, 810], "highest_polar_longitudinal_frequency_cm-1": 754}, "structure": {"cell": {"a": 4.953, "c": 9.892}, "sites": [["Y", "4e", 0, 0, 0.3319], ["Mo", "2a", 0, 0, 0], ["O", "4f", 0.2741, 0.2741, 0], ["O", "8j", 0.3159, 0.3159, 0.3553]], "relaxed_in": "r²SCAN", "starting_structure": "a calculated one from the Alexandria database"}, "ground_state": {"method": "r²SCAN", "program": "dft", "energy_above_hull_meV_per_atom": 127, "magnetic_order": "none"}, "notes_on_the_results": {"notes": ["Of the 28.3 that the ions add to the mean permittivity, 9.04 comes from the vibration at 130 cm⁻¹ (kinetic energy 63% O, 21% Y and 16% Mo), 6.09 from that at 239 cm⁻¹ (50% O and 46% Y) and 2.97 from that at 219 cm⁻¹ (65% O and 31% Y). The lowest vibration that adds 0.1 or more is at 77 cm⁻¹ (61% Y and 37% Mo), and adds 1.80. The polar vibrations' mean frequency, weighted by what each adds and taken over inverse squares, is 163 cm⁻¹.", "The lowest optical vibration's kinetic energy is 86% Y and 14% O, and the highest one's 99% O.", "The structure's symmetry forbids piezoelectricity.", "The remaining notes are on the crystal's structure and ground state.", "The crystal lies 127 meV per atom above another structure of this formula, a measured one (COD 1533443) in space group C2/c."]}, "run_times": {"this_property": ["r²SCAN DFPT Γ-point phonons, permittivity and Born charges with their ground state (18 atoms, 64 k-points, further k-points of its own for the field's response): 32 s on 16 vCPUs (Intel Xeon)."]}}